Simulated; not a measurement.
{"formula": "Sc3PtGa3Ge2", "space_group": "P-62m", "property": "relaxed structure and formation energy", "method": {"name": "r²SCAN", "program": "dft", "known_error": "On alloys and other crystals with few anions or none in our tests, it missed measured formation enthalpies by 0.05 eV per atom and volumes by 1.5% on average. Its competing phases and elements may have used one too. Put on one zero, their energies agreed within 0.13 meV per atom in nine of ten, but about one magnetic run in fifty ended in another state."}, "notes": ["A learned potential took the relaxation's first steps, and DFT finished it. No distortion of lower symmetry was looked for, except any that an order of spins or orbitals brings, so the crystal may be unstable against one.", "The values with spin–orbit coupling rest on a further run, with no atom moved. All the others leave it out.", "The hull is built from a list of measured and predicted phases of these elements, in the same method. Most of those were relaxed by a learned potential and then loosely by DFT, which in a few left the potential's cell as it was.", "In our tests the cohesive energies of 22 transition metals missed by 0.4 eV per atom on average, and a compound carries its elements' errors in proportion.", "The states at the Fermi level are averaged over about 0.1 eV.", "Our list of phases has no other structure of this formula, so none was compared."], "structure": {"cell": {"a": 6.694, "c": 4.045}, "sites": [["Sc", "3f", 0.4154, 0, 0], ["Pt", "1a", 0, 0, 0], ["Ga", "3g", 0.7568, 0, 0.5], ["Ge", "2d", "1/3", "2/3", 0.5]], "relaxed_in": "r²SCAN", "before_relaxation": {"source": "a calculated one from the Alexandria database", "space_group": "P-62m", "cell": {"a": 6.756, "c": 4.058}, "sites": [["Sc", "3f", 0.4154, 0, 0], ["Pt", "1a", 0, 0, 0], ["Ga", "3g", 0.756, 0, 0.5], ["Ge", "2d", "1/3", "2/3", 0.5]]}}, "values": {"formation_energy_eV_per_atom": -0.837, "energy_above_hull_meV_per_atom": 0, "cohesive_energy_eV_per_atom": 4.62, "band_gap_eV": 0.0, "states_at_fermi_level_per_eV_per_atom": 0.51, "unenhanced_sommerfeld_coefficient_mJ_per_K2_per_mol_of_atoms": 1.2, "density_g_per_cm3": 7.24, "volume_Å3_per_atom": 17.44, "magnetic_order": "none", "formation_energy_with_spin_orbit_eV_per_atom": -0.834, "band_gap_with_spin_orbit_eV": 0.0, "states_at_fermi_level_with_spin_orbit_per_eV_per_atom": 0.51, "dimensions_of_bonding": 3, "is_polar": false, "nearest_neighbours_Å": {"Ga–Ge": 2.59, "Pt–Ga": 2.6, "Sc–Pt": 2.78}, "neighbours": {"Sc": "1 Pt at 2.78 Å, 4 Ge at 2.85 Å, 6 Ga (2 at 3.05 and 4 at 3.15 Å) and 4 Sc at 3.49 Å", "Pt": "6 Ga at 2.60 Å and 3 Sc at 2.78 Å", "Ga": "2 Ge at 2.59 Å, 2 Pt at 2.60 Å, 2 Ga at 2.82 Å and 6 Sc (2 at 3.05 and 4 at 3.15 Å)", "Ge": "3 Ga at 2.59 Å and 6 Sc at 2.85 Å"}, "shortest_distances_of_other_pairs_Å": {"Ge–Ge": 3.87}, "lowest_mixture_of_other_formulas": [{"formula": "Sc3PtGa5", "space_group": "P-62m", "share_of_atoms": 0.333, "formation_energy_eV_per_atom": -0.868, "structure_is_by_analogy": true}, {"formula": "ScGe", "space_group": "Cmcm", "share_of_atoms": 0.296, "formation_energy_eV_per_atom": -0.895, "structure_is_from": "the Materials Project"}, {"formula": "ScPtGa2", "space_group": "Cmcm", "share_of_atoms": 0.296, "formation_energy_eV_per_atom": -0.954, "structure_is_by_analogy": true}, {"formula": "Ge", "share_of_atoms": 0.074}], "energy_above_that_mixture_meV_per_atom": 0}, "notes_on_the_results": {"notes": ["The formation energy is relative to hcp Sc (ferromagnetic in r²SCAN, unlike the real metal; the moments lower it by about 40 meV per atom), fcc Pt, α-Ga and diamond Ge.", "The relaxed crystal is itself among the listed phases, one from Alexandria.", "No lower state came from starting with parallel or opposed spins."]}, "run_times": {"relaxation_and_ground_state": ["The learned potential PET-MAD, first guess at the structure, which DFT may not use (9 atoms): 15 s on 4 vCPUs (AMD EPYC).", "r²SCAN single point, 11 runs: from 11 s (9 atoms, 324 k-points, light settings) to 65 s (18 atoms, 135 k-points, spin-polarised, light settings) on 4 vCPUs (AMD EPYC), summing to 4.7 min.", "r²SCAN single point, 3 runs (18 atoms, spin-polarised, light settings): from 24 s (180 k-points) to 30 s (162 k-points) on 16 vCPUs (AMD EPYC), summing to 81 s.", "r²SCAN relaxation (9 atoms, 324 k-points, 5 steps): 25 s on 4 vCPUs (AMD EPYC).", "r²SCAN single point with band energies (9 atoms, 360 k-points, bands at 134 k-points): 36 s on 4 vCPUs (AMD EPYC).", "r²SCAN single point with density of states (9 atoms, 175 k-points, 1,400-point k-mesh for the density of states): 24 s on 4 vCPUs (AMD EPYC).", "r²SCAN+SOC single point with density of states (9 atoms, 175 k-points, 1,400-point k-mesh for the density of states): 29 s on 16 vCPUs (AMD EPYC).", "Together these used 55 vCPU-minutes."]}}